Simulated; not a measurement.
{"formula": "SnP2S6", "space_group": "R3", "property": "relaxed structure and ground state", "method": {"name": "SCAN", "program": "VASP 6.6.1", "in_general": "The crystal is relaxed with density functional theory in VASP, a plane-wave PAW code, using SCAN, a meta-GGA functional, with spin. DFT starts from a learned potential's guess (PET-MAD or PET-OMat) where that lies near the starting structure, and from the starting structure too where the guess goes far. A few collinear magnetic orders are tried wherever a moment survives, and the relaxation keeps the starting symmetry unless such an order lowers it. All this is at 0 K, for perfectly ordered crystals, without zero-point energy, spin–orbit coupling, a Hubbard U or long-range dispersion forces. VASP gives the energies, forces and stresses, and our own optimiser moves the atoms and the cell, with the stress corrected for the finite cutoff."}, "structure": {"cell": {"a": 6.049, "c": 20.055}, "sites": [["Sn", "3a", 0, 0, 0], ["P", "3a", 0, 0, 0.2778], ["P", "3a", 0, 0, 0.388], ["S", "9b", 0.0178, 0.3397, 0.0824], ["S", "9b", 0.0186, 0.6805, 0.9171]], "relaxed_in": "SCAN", "starting_structure": "a calculated one from the Materials Project", "before_relaxation": {"space_group": "R3", "cell": {"a": 6.059, "c": 20.255}, "sites": [["Sn", "3a", 0, 0, 0], ["P", "3a", 0, 0, 0.2782], ["P", "3a", 0, 0, 0.3877], ["S", "9b", 0.0183, 0.3397, 0.0816], ["S", "9b", 0.0191, 0.6808, 0.9179]]}}, "values": {"volume_Å3_per_atom": 23.54, "density_g_per_cm3": 2.92, "formation_energy_eV_per_atom": -0.354, "band_gap_eV": 1.55, "least_direct_gap_eV": 1.74, "magnetic_order": "none"}, "notes_on_the_results": {"notes": ["Relaxed SnP₂S₆: space group R3, 9 atoms in the primitive cell, 23.54 Å³ per atom, 2.92 g/cm³", "Neighbours: Sn has 6 S (3 at 2.59 and 3 at 2.60 Å) [SnS₆ octahedron, angles 83 to 99°]. P1 has 3 S at 2.02 Å and 1 P at 2.21 Å. P2 has 3 S at 2.02 Å and 1 P at 2.21 Å. S1 has 1 P at 2.02 Å and 1 Sn at 2.60 Å (P–S–Sn 104°). S2 has 1 P at 2.02 Å and 1 Sn at 2.59 Å (P–S–Sn 104°).", "The strongest bonds, judged by their lengths, form layers, and the shortest contact between those is S–S at 3.90 Å.", "Formation energy: −0.354 eV per atom, from grey Sn (space group Fd-3m), black P (space group Cmce; measured enthalpies usually start from red P or else from white P, which lies higher) and orthorhombic S₈ (space group Fddd).", "Magnetism: no moments survive from a start with parallel spins.", "Band gap (SCAN): 1.55 eV, indirect, from a point near k = (0.68, −0.34, 0.4) to Γ. The least direct gap is 1.74 eV, at a point near k = (0.35, 0.31, 0.02). Here k is in the reciprocal axes of the conventional cell."]}, "run_times": {"this_calculation": ["VASP, SCAN single point (9 atoms, 25 k-points, spin-polarised, light settings): 96 s on 4 vCPUs (AMD EPYC).", "The learned potential PET-OMat, finite-difference Hessian to precondition DFT's relaxation, 2 runs (9 atoms): 8 to 11 s each on 4 vCPUs (AMD EPYC).", "VASP, SCAN relaxation (9 atoms, 25 k-points, 4 steps): 6.4 min on 4 vCPUs (AMD EPYC).", "VASP, SCAN relaxation (9 atoms, 100 k-points, 3 steps): 3.3 min on 16 vCPUs (AMD EPYC).", "VASP, SCAN single point with band energies (9 atoms, 4×4×4 k-mesh, bands at 135 k-points): 6.8 min on 16 vCPUs (AMD EPYC).", "Together these used 3.3 vCPU-hours."]}}